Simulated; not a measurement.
{"formula": "Ga2HfF6", "space_group": "P-3m1", "property": "Bader charges", "method": {"name": "r²SCAN+rVV10, with Bader's analysis of the density", "program": "our DFT code", "known_error": "In our tests on over 100 crystals, our DFT code's and VASP's mean charges of an element differed by 0.01 e in the median, and by about 0.3 e at most, in perchlorates, where our DFT code's match a calculation with all the electrons."}, "notes": ["A Bader charge is not an oxidation state: in a salt it's usually smaller, and in an alloy it also counts how the atoms share the space.", "Our own script averages the atoms' charges, and gives any maximum of the density on a bond between two like atoms of a non-metal or metalloid to those atoms.", "The values leave out spin–orbit coupling.", "The remaining notes are on the crystal's structure and ground state.", "The gap of a halide in r²SCAN+rVV10 is typically 25 to 35% too narrow, by our tests."], "values": {"mean_charges_e": {"Ga": 0.86, "Hf": 2.93, "F": -0.77}, "mean_basin_volumes_Å3": {"Ga": 24.4, "Hf": 9.8, "F": 16.4}}, "structure": {"cell": {"a": 5.555, "c": 6.119}, "sites": [["Ga", "2d", "1/3", "2/3", 0.4191], ["Hf", "1a", 0, 0, 0], ["F", "6i", 0.1687, 0.8313, 0.1905]], "relaxed_in": "r²SCAN+rVV10", "starting_structure": "a calculated one from the Alexandria database"}, "ground_state": {"method": "r²SCAN+rVV10", "program": "our DFT code", "energy_above_hull_meV_per_atom": 177, "magnetic_order": "none"}, "notes_on_the_results": {"notes": ["The basins leave out 4% of the cell, where the density is under 0.001 electrons per bohr³."]}, "run_times": {"this_property": ["Our DFT code, r²SCAN+rVV10 single point with Bader charges (9 atoms, 288 k-points): 17 s on 4 vCPUs (AMD EPYC)."]}}